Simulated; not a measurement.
{"formula": "CrCo3", "space_group": "Pmmn", "property": "relaxed structure and formation energy", "method": {"name": "r²SCAN", "program": "dft", "known_error": "On magnetic metals in our tests, it missed measured formation enthalpies by 0.08 eV per atom and volumes by 2% on average. Its competing phases and elements may have used any of our builds. Put on one zero, their energies agreed within 0.13 meV per atom in nine of ten, but about one magnetic run in fifty ended in another state."}, "notes": ["A learned potential took the relaxation's first steps, and DFT finished it. No distortion of lower symmetry was looked for, except any that an order of spins or orbitals brings, so the crystal may be unstable against one.", "The hull is built from a list of measured and predicted phases of these elements, in the same method. Most of those were relaxed by a learned potential and then loosely by DFT, which in a few left the potential's cell as it was.", "In our tests the cohesive energies of 22 transition metals missed by 0.4 eV per atom on average, and a compound carries its elements' errors in proportion.", "The states at the Fermi level are averaged over about 0.1 eV.", "A label such as Co1 counts that element's sites, in the structure's order.", "r²SCAN puts the magnetic metals Cr, Fe and Co too low in energy beside many of their compounds, so one that has been made can seem unstable, most of all where that element is among its competing phases. In our tests, the formation energies of CoSb, Co₂P, Zr₂Co, HfCo₂, FeGe, FeSi and Cr₃Si lay about 0.1 to 0.2 eV per atom above measured ones, but those of Pt's alloys with Cr or Fe (CrPt₃, FePt, FePt₃ and Fe₃Pt) lay about as far below.", "r²SCAN can give a metal moments that are too large, or that the real one lacks, and can choose the wrong order."], "structure": {"origin_choice": 2, "cell": {"a": 4.038, "b": 5.003, "c": 4.392}, "sites": [["Cr", "2a", 0.25, 0.25, 0.1604], ["Co", "2b", 0.25, 0.75, 0.1795], ["Co", "4e", 0.25, 0.0015, 0.6609]], "relaxed_in": "r²SCAN", "before_relaxation": {"source": "a calculated one from the Alexandria database", "space_group": "Pmmn", "origin_choice": 2, "cell": {"a": 3.969, "b": 4.982, "c": 4.33}, "sites": [["Cr", "2a", 0.25, 0.25, 0.1643], ["Co", "2b", 0.25, 0.75, 0.1689], ["Co", "4e", 0.25, 0.001, 0.6678]]}}, "values": {"formation_energy_eV_per_atom": 0.157, "energy_above_hull_meV_per_atom": 157, "cohesive_energy_eV_per_atom": 4.26, "band_gap_eV": 0.0, "states_at_fermi_level_per_eV_per_atom": 0.72, "unenhanced_sommerfeld_coefficient_mJ_per_K2_per_mol_of_atoms": 1.69, "density_g_per_cm3": 8.57, "volume_Å3_per_atom": 11.09, "magnetic_order": "ferrimagnetic", "kind_of_order_is_decided_in_this_method": true, "net_moment_μB_per_formula_unit": 1.59, "dimensions_of_bonding": 3, "is_polar": false, "nearest_neighbours_Å": {"Co–Co": 2.46, "Cr–Co": 2.5}, "neighbours": {"Cr": "12 Co at 2.50 to 2.53 Å [anticuboctahedron]", "Co1": "8 Co (2 at 2.46, 4 at 2.47 and 2 at 2.60 Å) and 4 Cr (2 at 2.50 and 2 at 2.51 Å) [anticuboctahedron]", "Co2": "8 Co at 2.46 to 2.60 Å and 4 Cr (2 at 2.51, 1 at 2.52 and 1 at 2.53 Å) [anticuboctahedron]"}, "shortest_distances_of_other_pairs_Å": {"Cr–Cr": 3.51}, "lowest_mixture_of_other_formulas": [{"formula": "Co", "share_of_atoms": 0.75}, {"formula": "Cr", "share_of_atoms": 0.25}], "energy_above_that_mixture_meV_per_atom": 157}, "notes_on_the_results": {"notes": ["The formation energy is relative to antiferromagnetic bcc Cr and ferromagnetic fcc Co (lower in r²SCAN than its usual form).", "Another structure of this formula, one from the Materials Project in space group P6_3/mmc, lies 17 meV per atom below the crystal. That structure has a formation energy of 0.140 eV per atom and 11.1 Å³ per atom, and is listed with 8 atoms in its primitive cell. On its own mesh of k-points, that structure's gap is zero in r²SCAN."]}, "run_times": {"relaxation_and_ground_state": ["The learned potential PET-OMat, first guess at the structure, which DFT may not use (8 atoms): 11 s on 4 vCPUs (AMD EPYC).", "r²SCAN single point (8 atoms, 120 k-points, spin-polarised): 1.9 min on 4 vCPUs (AMD EPYC).", "r²SCAN relaxation, 2 runs (8 atoms, spin-polarised, 6 steps): 14 s (1,008 k-points) and 16 s (448 k-points) on 16 vCPUs.", "r²SCAN single point, 23 runs (8 atoms, light settings): from 10 s (504 k-points) to 69 s (504 k-points, spin-polarised) on 4 vCPUs (AMD EPYC), summing to 14 min.", "r²SCAN single point, 37 runs (spin-polarised): from 8 s (16 atoms, 252 k-points, light settings) to 31 s (8 atoms, 504 k-points, light settings) on 16 vCPUs, summing to 11 min.", "r²SCAN relaxation, with its SCF unconverged (8 atoms, 420 k-points, spin-polarised, 7 steps): 6.0 min on 16 vCPUs (AMD EPYC).", "r²SCAN relaxation (8 atoms, 420 k-points, spin-polarised, 13 steps): 16 min on 16 vCPUs (Intel Xeon).", "r²SCAN single point with band energies (8 atoms, 1,008 k-points, bands at 420 k-points, spin-polarised): 21 s on 16 vCPUs (AMD EPYC).", "Together these used 10 vCPU-hours."]}}